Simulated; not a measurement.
{"formula": "BaV2O5(SeO3)", "space_group": "Pnma", "property": "relaxed structure and ground state", "method": {"name": "BEEF-vdW", "program": "VASP 6.6.1", "in_general": "The crystal is relaxed with density functional theory in VASP, a plane-wave PAW code, using BEEF-vdW, a nonlocal van der Waals functional that was trained on molecules, solids and surfaces, with spin. DFT starts from a learned potential's guess (PET-MAD or PET-OMat) where that lies near the starting structure, and from the starting structure too where the guess goes far. A few collinear magnetic orders are tried wherever a moment survives, and the relaxation keeps the starting symmetry unless such an order lowers it. All this is at 0 K, for perfectly ordered crystals, without zero-point energy, spin–orbit coupling or a Hubbard U. VASP gives the energies, forces and stresses, and our own optimiser moves the atoms and the cell, with the stress corrected for the finite cutoff."}, "values": {"volume_Å3_per_atom": 15.24, "density_g_per_cm3": 4.05, "formation_energy_eV_per_atom": -2.17, "band_gap_eV": 1.84, "least_direct_gap_eV": 1.88, "magnetic_order": "none"}, "structure": {"cell": {"a": 14.251, "b": 5.453, "c": 9.411}, "sites": [["Ba", "4c", 0.0775, 0.25, 0.2089], ["V", "4c", 0.2873, 0.25, 0.4523], ["V", "4c", 0.3364, 0.25, 0.0362], ["Se", "4c", 0.1063, 0.25, 0.7941], ["O", "4c", 0.2744, 0.25, 0.1873], ["O", "4c", 0.3033, 0.25, 0.62], ["O", "4c", 0.4483, 0.25, 0.0786], ["O", "4c", 0.4906, 0.25, 0.736], ["O", "8d", 0.111, 0.001, 0.916], ["O", "8d", 0.1957, 0.0134, 0.43]], "relaxed_in": "BEEF-vdW", "starting_structure": "a measured one from the Crystallography Open Database", "before_relaxation": {"space_group": "Pnma", "cell": {"a": 13.929, "b": 5.379, "c": 8.985}, "sites": [["Ba", "4c", 0.0768, 0.25, 0.1924], ["V", "4c", 0.2851, 0.25, 0.4332], ["V", "4c", 0.3419, 0.25, 0.0232], ["Se", "4c", 0.1009, 0.25, 0.779], ["O", "4c", 0.2772, 0.25, 0.18], ["O", "4c", 0.3011, 0.25, 0.6082], ["O", "4c", 0.4542, 0.25, 0.073], ["O", "4c", 0.4826, 0.25, 0.74], ["O", "8d", 0.1099, 0.0047, 0.9034], ["O", "8d", 0.1913, 0.0127, 0.4135]]}}, "measured": ["Measured at an unlisted temperature: a = 13.929 Å, b = 5.379 Å and c = 8.985 Å (Yeon et al., Inorganic Chemistry, 2011; COD 4327889). The relaxed volume is 8.6% larger. In the measured cell, the relaxed fractional coordinates put every atom within 0.18 Å of its measured place."], "notes_on_the_results": {"notes": ["Relaxed BaV₂O₅(SeO₃): space group Pnma, 48 atoms in the primitive cell, 15.24 Å³ per atom, 4.05 g/cm³", "Neighbours: Ba has 12 O at 2.72 to 3.32 Å. V1 has 5 O (1 at 1.59, 2 at 1.85 and 2 at 2.02 Å) [VO₅ square pyramid; 1 more O at 2.50 Å]. V2 has 4 O (1 at 1.64, 1 at 1.67 and 2 at 1.81 Å) [VO₄ tetrahedron, uneven bonds, angles 105 to 112°]. Se has 3 O (1 at 1.67 and 2 at 1.78 Å) [SeO₃ trigonal pyramid]. O1 and O3 have 1 V at 1.64 to 1.67 Å and 1 Ba at 2.72 to 2.81 Å. O2 has 1 V at 1.59 Å and 2 Ba at 3.32 Å. O4 has 1 Se at 1.67 Å and 2 Ba at 2.91 Å. O5 has 1 Se at 1.78 Å, 1 V at 2.02 Å (Se–O–V 131°) and 2 Ba at 3.11 and 3.24 Å. O6 has 2 V at 1.81 and 1.85 Å (132° apart) and 1 Ba at 2.97 Å. The shortest V–V distance is 3.34 Å and Ba–V 3.77 Å.", "DFT ends in this structure both from the starting structure and from a learned potential's guess.", "Formation energy: −2.170 eV per atom, from bcc Ba (space group Im-3m), bcc V (space group Im-3m), trigonal Se (space group P3_121) and O₂ molecules.", "Magnetism: no moments survive from a start with parallel spins.", "Band gap (BEEF-vdW): 1.84 eV, indirect, from the zone-boundary point k = (0, 0.5, 0.5) to Γ. The least direct gap is 1.88 eV, at Γ. Here k is in the reciprocal axes of the conventional cell."]}, "run_times": {"this_calculation": ["The learned potential PET-OMat, first guess at the structure, which DFT may not use (48 atoms): 17 s on 4 vCPUs (AMD EPYC).", "VASP, BEEF-vdW single point, 3 runs (48 atoms): from 6.1 min (8 k-points, spin-polarised, light settings) to 9.5 min (36 k-points) on 32 vCPUs, summing to 24 min.", "The learned potential PET-OMat, finite-difference Hessian to precondition DFT's relaxation, 2 runs (48 atoms): 11 to 12 s each on 4 vCPUs (Intel Xeon).", "VASP, BEEF-vdW relaxation, 2 runs (48 atoms): 15 min (8 k-points, 5 steps) and 18 min (6 k-points, 7 steps) on 32 vCPUs.", "VASP, BEEF-vdW single point with band energies (48 atoms, 16 k-points, bands at 52 k-points): 31 min on 32 vCPUs (AMD EPYC).", "Together these used 47 vCPU-hours."]}}